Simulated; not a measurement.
{"material": "I4/mmm WSi₂(001) on Pm-3n W(100)", "family": "joints between two conductors", "design": {"substrate": "W Pm-3n", "film": "WSi2", "fit": 1}, "method": "One abrupt interface between two stoichiometric slabs in vacuum, at 0 K, with the film strained to the substrate. Indices are on the axes of each space group's standard setting. Each crystal was relaxed beforehand in r²SCAN+rVV10 in VASP. The learned potential PET-MAD ranked its faces and endings, and with D3 chose the arrangement, and but for magnetic metals and some other magnets set the film's thinning and inner displacements and each slab's far face, which DFT holds as they are. r²SCAN+rVV10 in our DFT code (PAW, 480 eV, dipole correction) relaxed up to 6 Å on each side of the interface, and the same atoms of each slab alone, for up to three pairs of endings. The values are those of the pair with the highest work of separation less the cost of its two cuts, which is the potential's less what the bare slabs gain in DFT.", "check_against_measurements": {"summary": "The works were compared with published values for 30 pairs. The 6 pairs of solid elements, whose values rest on estimated surface energies, were 0.27 J/m² off (root mean square), but the 24 of a metal on a carbide, nitride or boride, mostly measured as liquid drops and then raised by 28% (the median by which the solid metals' calculated surface energies exceed their liquids' measured surface tensions), were 1.3 J/m² too high on average, and their differences hardly beat predicting none (1.15 against 1.26 J/m²). The work functions of 41 faces, nearly all of elements, were 0.31 eV off, and 0.11 eV too low on average. Works between other compounds, and the distance, are unchecked. About a fifth of the library was added after this comparison: most of its magnets, ordered alloys and semimetals, every crystal of over 24 atoms, and those with Pr, Nd or a noble gas.", "properties": {"work of separation": {"bar": "missed, with an error in a change of 1.18 J/m², against a bar of 0.45 and 1.44 for predicting no change", "least_change_taken_as_resolved": "1.45 J/m²"}, "contact potential": {"bar": "missed, with an error in a change of 0.41 eV, against a bar of 0.30 and 0.82 for predicting no change", "least_change_taken_as_resolved": "0.45 eV"}}}, "warnings": ["Nothing tests how far the two crystals would react in time, or whether this interface could be grown. Other faces, endings or oxygen contents can give very different values."], "substrate": {"formula": "W", "space_group": "Pm-3n", "lattice_lengths_A": [5.037, 5.037, 5.037], "face": "(100)", "cells_in_the_ending": 1, "outer_planes_before_relaxing": "W₃, W at 1.3 Å, W₃ at 2.5 Å", "bare_work_function_eV": 5.13}, "film": {"formula": "WSi2", "space_group": "I4/mmm", "lattice_lengths_A": [3.204, 3.204, 7.795], "face": "(001)", "cells_in_the_ending": 1, "outer_planes_before_relaxing": "Si, W at 1.3 Å, Si at 2.6 Å", "on_the_relaxed_bare_face": "each element's outermost atom lies at a depth of 0.0 Å for Si and 1.2 Å for W", "note": "The lattice lengths are the unstrained crystal's, and the bare levels the strained film's.", "bare_work_function_eV": 4.62}, "fit": "5 cells of WSi₂(001) on 2 of W(100), with [2-10] along [011], in 50.7 Å² and 85 atoms; the film is strained by −0.6% and −0.6% in the plane and +0.4% along its normal", "values": {"work_of_separation_J_per_m2": 5.18, "shortest_distance_across_A": 2.42, "contact_potential_eV": -0.5}, "standard_errors": {}, "definitions": {"work_of_separation_J_per_m2": "The energy to part the interface into two relaxed slabs, with the film still strained.", "shortest_distance_across_A": "The shortest distance between an atom of the substrate and one of the film.", "contact_potential_eV": "The film's work function less the substrate's, on the bare faces that join."}, "search": ["the learned potential PET-MAD, with D3's dispersion, relaxed 32 placings of 2 pairs of endings, and has a work of separation of 5.06 J/m² for this one", "W ends, before relaxing and in one cell of its face, in W₃, W at 1.3 Å, W₃ at 2.5 Å", "WSi₂ ends, before relaxing and in one cell of its face, in Si, W at 1.3 Å, Si at 2.6 Å"], "other_endings": ["in the same DFT with W ending in W, W₃ at 1.3 Å, W at 2.5 Å, which ranks 0.28 J/m² behind: contact potential +0.24 eV and work of separation 4.87 J/m², with a bare work function of 4.38 eV for W and Si–W nearest across (its joined cell's furthest atom, of Si, moved 1.70 Å; less sure, for a rearranged joined cell)"], "bonding": "shortest distance across 2.42 Å (Si–W, the film's atom first); contacts within 1.17 times their covalent radii and 0.7 Å of both atoms' shortest: Si–W 31.5 per nm² at 2.42–3.02 Å", "structure": {"cell_A": [[5.037, 5.037, 0.0], [-5.037, 5.037, 0.0], [0.0, 0.0, 38.4]], "symbols": "W W W W W W W W W W W W W W W W W W W W W W W W W W W W W W W W W W W W W W W W Si W Si Si W Si Si W Si Si W Si Si W Si Si W Si Si W Si Si W Si Si W Si Si W Si Si W Si Si W Si Si W Si Si W Si Si W Si", "substrate_atoms": 40, "positions_from_the_learned_potential_A": [[-0.01, 2.52, 7.58], [-5.04, 5.04, 8.54], [-2.52, 6.29, 8.78], [2.52, 3.79, 8.78], [-0.0, 2.52, 9.96], [2.52, 2.52, 11.23], [-3.78, 5.04, 11.21], [-1.25, 5.04, 11.21], [0.0, 2.52, 12.49], [0.0, 0.0, 13.73], [-2.52, 6.3, 13.73], [2.52, 3.78, 13.73], [0.0, 2.52, 15.0], [2.52, 2.53, 16.19], [-3.79, 5.03, 16.24], [-1.25, 5.04, 16.22], [0.02, 2.51, 17.56], [-0.01, 0.08, 18.82], [-2.46, 6.28, 18.53], [2.54, 3.79, 18.61], [-0.01, 7.55, 7.58], [0.0, 5.04, 8.54], [2.52, 6.29, 8.78], [-2.52, 3.79, 8.78], [-0.0, 7.55, 9.96], [-2.52, 2.52, 11.23], [1.25, 5.04, 11.21], [3.79, 5.04, 11.21], [0.0, 7.55, 12.49], [0.0, 5.04, 13.73], [2.52, 6.3, 13.73], [-2.52, 3.78, 13.73], [-0.0, 7.56, 15.04], [2.51, 7.56, 16.21], [1.25, 5.04, 16.22], [3.78, 5.05, 16.24], [-0.01, 7.57, 17.64], [-0.01, 4.92, 18.87], [2.41, 6.34, 18.61], [-2.5, 3.76, 18.63], [0.42, 6.52, 30.82], [-0.59, 8.54, 29.53], [0.42, 6.52, 28.28], [-0.59, 8.54, 26.97], [0.41, 6.52, 25.68], [-0.58, 8.53, 24.4], [0.44, 6.52, 23.01], [-0.59, 8.56, 21.86], [0.32, 6.94, 20.23], [3.44, 5.52, 30.82], [2.43, 7.53, 29.53], [3.44, 5.51, 28.28], [2.43, 7.53, 26.97], [3.43, 5.52, 25.68], [2.44, 7.53, 24.37], [3.38, 5.51, 23.12], [2.43, 7.53, 21.74], [3.42, 5.45, 20.67], [-0.59, 3.5, 30.82], [-1.6, 5.51, 29.53], [-0.59, 3.5, 28.28], [-1.6, 5.51, 26.97], [-0.59, 3.5, 25.68], [-1.57, 5.52, 24.36], [-0.61, 3.51, 22.98], [-1.56, 5.55, 21.75], [-0.54, 2.69, 20.0], [2.43, 2.49, 30.82], [1.42, 4.51, 29.53], [2.43, 2.49, 28.28], [1.42, 4.51, 26.97], [2.43, 2.49, 25.68], [1.39, 4.5, 24.37], [2.43, 2.49, 23.11], [1.4, 4.5, 21.76], [2.36, 2.46, 20.68], [-3.61, 4.51, 30.82], [0.42, 1.48, 29.53], [-3.61, 4.51, 28.28], [0.41, 1.49, 26.97], [-3.62, 4.51, 25.68], [0.4, 1.5, 24.41], [-3.57, 4.49, 23.12], [0.39, 1.43, 21.9], [-3.58, 4.56, 20.67]], "relaxed_positions_A": [[-0.01, 2.52, 7.58], [-5.04, 5.04, 8.54], [-2.52, 6.29, 8.78], [2.52, 3.79, 8.78], [-0.0, 2.52, 9.96], [2.52, 2.52, 11.23], [-3.78, 5.04, 11.21], [-1.25, 5.04, 11.21], [0.0, 2.52, 12.49], [0.0, 0.0, 13.73], [-2.52, 6.3, 13.73], [2.52, 3.78, 13.73], [0.0, 2.53, 15.0], [2.53, 2.55, 16.2], [-3.78, 5.05, 16.24], [-1.24, 5.05, 16.23], [0.06, 2.53, 17.54], [-0.01, 0.13, 18.81], [-2.43, 6.27, 18.54], [2.61, 3.82, 18.68], [-0.01, 7.55, 7.58], [0.0, 5.04, 8.54], [2.52, 6.29, 8.78], [-2.52, 3.79, 8.78], [-0.0, 7.55, 9.96], [-2.52, 2.52, 11.23], [1.25, 5.04, 11.21], [3.79, 5.04, 11.21], [0.0, 7.55, 12.49], [0.0, 5.04, 13.73], [2.52, 6.3, 13.73], [-2.52, 3.78, 13.73], [0.01, 7.57, 15.05], [2.52, 7.57, 16.23], [1.25, 5.05, 16.24], [3.8, 5.07, 16.26], [-0.0, 7.59, 17.61], [0.0, 4.89, 18.87], [2.39, 6.36, 18.63], [-2.48, 3.78, 18.67], [0.37, 6.49, 30.82], [-0.64, 8.5, 29.53], [0.37, 6.48, 28.28], [-0.64, 8.5, 26.97], [0.37, 6.49, 25.67], [-0.64, 8.5, 24.39], [0.39, 6.49, 23.0], [-0.65, 8.53, 21.81], [0.28, 6.84, 20.28], [3.39, 5.48, 30.82], [2.38, 7.49, 29.53], [3.39, 5.48, 28.28], [2.38, 7.49, 26.97], [3.39, 5.48, 25.67], [2.39, 7.5, 24.38], [3.33, 5.49, 23.1], [2.39, 7.5, 21.7], [3.4, 5.45, 20.67], [-0.64, 3.46, 30.82], [-1.65, 5.48, 29.53], [-0.64, 3.46, 28.28], [-1.65, 5.48, 26.97], [-0.64, 3.46, 25.67], [-1.63, 5.48, 24.37], [-0.65, 3.48, 22.99], [-1.61, 5.51, 21.71], [-0.53, 2.73, 20.04], [2.39, 2.46, 30.82], [1.38, 4.47, 29.53], [2.38, 2.45, 28.28], [1.38, 4.47, 26.97], [2.38, 2.46, 25.67], [1.35, 4.46, 24.37], [2.38, 2.45, 23.1], [1.35, 4.47, 21.7], [2.28, 2.41, 20.68], [-3.66, 4.47, 30.82], [0.37, 1.45, 29.53], [-3.66, 4.47, 28.28], [0.37, 1.45, 26.97], [-3.66, 4.47, 25.67], [0.36, 1.45, 24.41], [-3.62, 4.45, 23.11], [0.35, 1.4, 21.89], [-3.64, 4.51, 20.68]], "largest_force_eV_per_A": 0.028}, "run_times": ["structure search with the learned potential PET-MAD and D3 (85 atoms): 227 s on 16 vCPUs (AMD EPYC).", "r²SCAN+rVV10 relaxation of a slab in our DFT code, 5 runs (40 to 85 atoms): 40 to 131 s each on 16 vCPUs (AMD EPYC, Intel Xeon).", "r²SCAN+rVV10 single point of a slab in our DFT code, 5 runs (40 to 85 atoms): 41 to 227 s each on 16 vCPUs (AMD EPYC, Intel Xeon)."]}